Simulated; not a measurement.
{"formula": "Al2BiSb", "space_group": "I-42d", "property": "point defect", "of": {"defect": "interstitial Sb"}, "method": {"name": "r²SCAN+rVV10 supercell at one k-point, searched from several starting structures in PBEsol, corrected for its size, and set against HSE06's band edges", "program": "VASP 6.6.1, with our DFT code for the band edges and the permittivity, and pydefect 0.10.1 for the correction"}, "notes": ["Charges from +3 to −3 were calculated, in a supercell of 48 atoms whose images lie 11.7 Å apart. There, at one mean-value k-point, away from Γ, VASP relaxed 25 defect structures with PBEsol, and then, with r²SCAN+rVV10, the best at each charge that the defect held. A relaxation stops, often at its first step in the second functional, once it is predicted to gain under 4 meV more in the first or 8 meV in the second, and that gain is counted. One that runs out of steps may have up to 50 meV left. The size correction (after Kumagai and Oba) uses a static permittivity of 13.4.", "The remaining notes are on the crystal's structure and ground state.", "The ground state's two gaps alone don't show whether spin–orbit coupling has inverted the bands.", "Without spin–orbit coupling, the gap in r²SCAN+rVV10 of a compound of Pb, Bi or Po can be far wider than the real one, as it is in PbTe and Bi₂Te₃.", "With spin–orbit coupling a gap in r²SCAN+rVV10 is usually too narrow, unless the bands are inverted, so it needn't be nearer the real one than the gap without."], "caution": "Some of these results are doubtful; see the notes after them.", "structure": {"cell": {"a": 6.247, "c": 12.489}, "sites": [["Al", "8d", 0.2591, 0.25, 0.125], ["Bi", "4a", 0, 0, 0], ["Sb", "4b", 0, 0, 0.5]], "relaxed_in": "r²SCAN+rVV10", "starting_structure": "a calculated one from the Alexandria database"}, "values": {"host_band_gap_eV": 1.26, "stable_charges": [3, 2, 1, 0, -1], "further_charges_may_be_stable": true, "transition_levels": [{"charges": "+3/+2", "above_valence_band_eV": 0.06, "below_conduction_band_eV": 1.2}, {"charges": "+2/+1", "above_valence_band_eV": 0.31, "below_conduction_band_eV": 0.96}, {"charges": "+1/0", "above_valence_band_eV": 0.42, "below_conduction_band_eV": 0.85}, {"charges": "0/-1", "above_valence_band_eV": 0.55, "below_conduction_band_eV": 0.71}], "formation_energy_with_fermi_level_at_valence_band_top_eV": {"+3": 2.62, "+2": 2.68, "+1": 2.99, "0": 3.4, "-1": 3.96}, "formation_energy_with_fermi_level_in_mid_gap_eV": 3.32, "growth_for_these_energies": {"favours_the_defect": "most", "chemical_potentials_from_elements_at_0_K_eV": {"Sb": -0.47}, "in_equilibrium_with": ["the phases into which the crystal would decompose, in its place", "elemental Al", "solid AlSb from the Materials Project"]}, "unpaired_electrons": {"+3": 0, "+2": 1, "+1": 0, "0": 1, "-1": 0}, "capture_of_a_carrier": {"charge_before": 0, "captures": "electron", "zero_phonon_line_eV": 0.71, "relaxation_energy_eV": 0.12, "mean_phonon_energy_meV": 25, "huang_rhys_factor": 4.8, "classical_barrier_to_nonradiative_capture_eV": 0.72, "emission_peak_if_radiative_eV": 0.59, "emission_width_at_300_K_eV": 0.19}}, "ground_state": {"method": "r²SCAN+rVV10", "program": "our DFT code", "energy_above_hull_meV_per_atom": 14, "magnetic_order": "none"}, "notes_on_the_results": {"notes": ["Aligned by the mean electrostatic potential, HSE06's valence-band top lies 0.19 eV below r²SCAN+rVV10's, and its conduction-band bottom 0.01 eV below r²SCAN+rVV10's, whose gap is 1.08 eV with the supercell's settings. These values leave out spin–orbit coupling, which narrows the ground state's gap by 0.39 eV. Unless it is said below, a deep level stays put while those edges move, so its depth changes by that edge's shift.", "At a charge of −1, it has 3 Al at 2.56 to 2.79 Å and 1 Sb at 2.86 Å, and one Sb atom has moved 1.5 Å away from it. At a charge of 0, with one unpaired electron and 67% of the atoms' spin on two Sb and two Bi, it has 3 Al at 2.59 to 2.85 Å and 1 Sb at 2.80 Å, and one Sb atom has moved 1.5 Å away from it. At a charge of +1, it has 4 Al at 2.76 to 2.84 Å, 3 Bi at 3.13 to 3.17 Å and 1 Sb at 3.15 Å. At a charge of +2, with one unpaired electron and 41% of the atoms' spin on one Sb, it has 4 Al at 2.83 to 2.88 Å, 3 Bi at 3.16 Å and 3 Sb at 3.17 to 3.31 Å. At a charge of +3, it has 4 Al at 2.89 to 2.94 Å, 3 Sb at 3.13 to 3.20 Å and 3 Bi at 3.19 Å.", "These energies put the crystal 14 meV per atom above its competing phases of other formulas, which is within the functional's error, so it is taken as level with them, which narrows the chemical potentials' range or fixes them. From its element at 0 K, whatever else that would form, it costs 0.48 eV less.", "At a charge of 0 the defect can capture an electron from the conduction-band bottom, which frees 0.71 eV. The atoms then move, by 3.0 amu^½ Å in mass-weighted distance, and give 0.12 eV to phonons, so the emission peaks at 0.59 eV. By the forces that set off that motion, the phonons' mean energy is 25 meV, and so the Huang–Rhys factor is 4.8. That makes the band 0.13 eV wide at half its height in the cold, and 0.19 eV at 300 K. The two states' parabolas cross 0.72 eV up, which is the classical barrier to capture without light. Any error in HSE06's gap passes into these energies. Stiff modes rule the phonons' mean energy, so the Huang–Rhys factor is a lower bound. In our tests in GaN, this method's emission peaks were 0.15 to 0.9 eV too low.", "That near the valence-band top, and at so high a charge, (+3/+2) may not lie in the gap at all, given the error of the correction for the cell's size. The search stops at a charge of +3, though the defect has more electrons to lose. So a level may be missing, and the formation energy too high where the Fermi level is low.", "These further numbers aren't settled. At a charge of 0 the search for a trapped hole found one that is bound by 0.50 eV, but only 19% of it lies on its leading atom. The distortion that traps the hole costs 0.12 eV, so that its light would peak at 0.64 eV.", "With the Fermi level at the valence-band top, the formation energy is 6.34 eV at a charge of −2 and 7.75 eV at −3. By these runs those charges are never stable, and in a larger cell the defect may not keep them.", "The size correction reaches 1.7 eV, so the energy at a charge of +3 is less sure. The level (+3/+2) lies inside r²SCAN's own valence band, and would leave the gap if it moved with that edge to HSE06's. The charges +1 and 0 are stable by 0.07 eV at most, which is within this method's error, so they may not all be stable. Each charge's spin was chosen at a k-point that splits degenerate levels, and in PBEsol unless another came close there, so a higher one may be the true one. Only its likeliest places were calculated, so a lower one may have been missed. Only the nearest neighbours are listed, so longer bonds may be left out."], "on_the_method": {"known_error": "This sort of defect wasn't checked systematically, but donors' levels deeper than 0.1 eV were 0.4 eV from measured ones on average, and anion vacancies' 0.6 eV; formation energies were 0.5 eV off for Schottky and Frenkel pairs, nearly all in halides, and a like calculation of neutral oxygen vacancies was 0.8 eV off."}}, "run_times": {"this_property": ["Our DFT code, r²SCAN single point, 2 runs (8 atoms): 5 s (36 k-points) and 8 s (147 k-points) on 4 vCPUs (AMD EPYC).", "Our DFT code, r²SCAN single point with band energies, 2 runs (8 atoms, 36 k-points): 6 s (bands at 14 k-points) and 10 s (bands at 49 k-points) on 4 vCPUs (AMD EPYC).", "Our DFT code, HSE06 single point with band energies (8 atoms, 75 k-points, bands at 3 k-points): 60 s on 16 vCPUs (AMD EPYC).", "Our DFT code, r²SCAN single point with band energies (8 atoms, 75 k-points, bands at 4 k-points): 6 s on 4 vCPUs (AMD EPYC).", "Our DFT code, r²SCAN DFPT Γ-point phonons, permittivity and Born charges with their ground state (8 atoms, 5×5×5 k-mesh, 9×9×9 k-mesh for the density and further k-points of its own for the field's response): 75 s on 16 vCPUs (AMD EPYC).", "pydefect, finite-size charge corrections, 38 runs: 2 to 4 s each on 4 vCPUs, summing to 93 s.", "Its runs, timed or not, include those on the perfect crystal, and any on an element, but not those behind its hull of competing phases."]}}